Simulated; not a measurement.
{"formula": "KFeP2O7", "space_group": "P2_1/c", "property": "altermagnetism and spin splitting", "method": {"name": "r²SCAN+U (U = 2.5 eV on Fe)", "program": "dft", "known_error": "Its classing of a given order agreed with a second analysis for all 137 antiferromagnets in our tests, and r²SCAN overstated the largest splitting by 40% in the one metal that we set against photoemission (Yang et al., arXiv:2405.12575)."}, "notes": ["These values belong to the calculated collinear order, which may well not be the real one, and another order would have others.", "The remaining notes are on the crystal's structure and ground state.", "In our tests on oxides, the gap in r²SCAN with a U missed measured ones by 0.5 eV on average, and was about as often too wide as too narrow.", "r²SCAN+U can choose the wrong magnetic order, or give one to a crystal that really has none."], "caution": "Some of these results are doubtful; see the notes after them.", "structure": {"cell": {"a": 7.361, "b": 10.065, "c": 8.238, "beta": 106.59}, "sites": [["K", "4e", 0.1758, 0.1776, 0.0539], ["Fe", "4e", 0.2355, 0.5993, 0.2607], ["P", "4e", 0.1333, 0.5967, 0.8304], ["P", "4e", 0.4426, 0.6381, 0.6918], ["O", "4e", 0.0025, 0.0065, 0.2218], ["O", "4e", 0.0798, 0.7341, 0.7538], ["O", "4e", 0.1428, 0.5911, 0.0141], ["O", "4e", 0.3206, 0.6074, 0.5144], ["O", "4e", 0.3421, 0.562, 0.8164], ["O", "4e", 0.3588, 0.0808, 0.7677], ["O", "4e", 0.4533, 0.7155, 0.2416]], "relaxed_in": "r²SCAN+U (U = 2.5 eV on Fe)", "starting_structure": "a measured one from the Crystallography Open Database"}, "values": {"is_altermagnet": true, "largest_spin_moment_within_a_sphere_μB": 4.06, "wave_type": "d", "mean_splitting_in_the_top_1_eV_of_filled_states_eV": 0.017, "mean_splitting_in_the_bottom_1_eV_of_empty_states_eV": 0.0, "largest_splitting_in_those_filled_states_eV": 0.1, "is_clearly_below_other_sorts_of_order": false, "best_other_order_less_best_altermagnet_meV_per_magnetic_atom": 0.1}, "ground_state": {"method": "r²SCAN+U", "program": "dft", "energy_above_hull_meV_per_atom": 0, "magnetic_order": "antiferromagnetic"}, "notes_on_the_results": {"notes": ["In the calculated order, spins are parallel out to 5.09 Å, and opposed in all of the Fe–Fe pairs at 5.12 Å and in all at 6.09 Å. The real crystal's pattern can be another.", "It is an altermagnet, of d-wave type. No translation or inversion takes one spin's atoms to the other's, but a twofold screw rotation does. So the two spins' bands are split, with a sign that changes across two surfaces through Γ. Of the orders that were searched, the best that isn't an altermagnet lies within 0.5 meV per Fe of it, which is too close to rank. That compares the best order of each sort on the structure and k-points of the search's rougher runs, and so leaves out what each gains by relaxing. An order that alternates from cell to cell is no altermagnet. For each of the 7 distinct ways to double the cell, the one that is most like this order was also run, with no atom moved from this order's own relaxed structure. The lowest of those, which alternates across the (001) planes, lies within 0.5 meV per Fe of it, which is too close to rank. The energy that is given for the best other order counts the lowest of the doubled cells too.", "The splittings leave out spin–orbit coupling, and are between each band and the same band of the other spin at its k-point. A mean splitting is over a mesh of 251 k-points that is skewed to keep off the planes where symmetry allows no splitting. The largest splitting found in the top 1 eV of the filled states is 0.10 eV, between −0.45 and −0.35 eV from the valence top, at a point near k = (0.34, 0.25, −0.57). Bands are paired in order of energy, which understates a splitting where they cross. Here k is in the reciprocal axes of the conventional cell."]}, "run_times": {"this_property": ["r²SCAN+U single point with band energies (44 atoms, 72 k-points, bands at 125 k-points, spin-polarised): 2.2 min on 16 vCPUs (AMD EPYC).", "r²SCAN+U single point, 8 runs (spin-polarised): from 40 s (44 atoms, 48 k-points) to 2.0 min (88 atoms, 24 k-points) on 16 vCPUs (AMD EPYC), summing to 10 min.", "Together these used 3.3 vCPU-hours."]}}